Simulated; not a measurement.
{"formula": "LaAlO3", "space_group": "Pm-3m", "property": "refractive index and optical absorption", "method": {"name": "r²SCAN by independent particles, moved to HSE06's gap, without excitons, local fields, phonons or spin–orbit coupling", "program": "dft", "known_error": "In our tests on 54 crystals with direct gaps over 1.2 eV, it missed the refractive index measured below the gap by 3% on average, while Abbe numbers were about a quarter too high, and absorption near the edge was often only half the measured."}, "notes": ["r²SCAN misplaces the f levels of La, so the transitions from or to them are unreliable.", "The remaining notes are on the crystal's structure and ground state.", "A measured crystal that otherwise matches it is reported with a distortion to a lower symmetry, which the calculated one lacks.", "The gap in r²SCAN is typically 20 to 30% too narrow, by our tests."], "structure": {"cell": {"a": 3.787}, "sites": [["La", "1a", 0, 0, 0], ["Al", "1b", 0.5, 0.5, 0.5], ["O", "3c", 0, 0.5, 0.5]], "relaxed_in": "r²SCAN", "starting_structure": "a calculated one from the Materials Project"}, "values": {"refractive_index_at_long_wavelengths": 2.04, "electronic_permittivity": 4.14, "refractive_index_at_589_nm": 2.07, "abbe_number": 43, "onset_of_direct_absorption_at_1_per_μm_eV": 5.83, "onset_above_band_gap_eV": 0.97, "onset_of_direct_absorption_at_10_per_μm_eV": 5.93, "direct_absorption_at_589_nm_per_μm": 0, "efficiency_of_an_ideal_solar_cell_0.5_μm_thick_by_direct_absorption_percent": 0.0}, "measured": ["The measured refractive index is 2, for light of 1,240 nm, by spectroscopic ellipsometry, on a single crystal, for the crystal whose published structure has space group R-3c (Nepomniashchaia et al., Optical Materials Express, 2022).", "An index that is measured with visible or near-infrared light lies above its long-wavelength limit, and the more so the nearer the light is to the gap.", "Measured on LaAlO3 (phase not stated): electronic permittivity 4.", "Measured on LaAlO3 (perovskite, R-3c): electronic permittivity 4.51 (single crystal, FTIR reflectivity with factorized TO-LO fit).", "Measured on LaAlO3 (R-3c): refractive index 2 (single crystal, at 611 nm).", "Measured on LaAlO3 (phase not stated): refractive index 4.98 (at 299792 nm, at 1 THz)."], "ground_state": {"method": "r²SCAN", "program": "dft", "energy_above_hull_meV_per_atom": 0, "magnetic_order": "none"}, "notes_on_the_results": {"notes": ["Every transition is moved up by 0.88 eV, which makes the least direct gap 5.02 eV, as in HSE06. The band gap in HSE06 is 4.86 eV, and without phonons nothing is absorbed between the two.", "The transition across r²SCAN's least direct gap, at Γ, is weak: its Kane energy 2|p|²/m is 0.02 eV, as a mean over polarisations. Several states lie at each end, and the Kane energy is summed over those at one end. The first transition at that point whose mean Kane energy is 1 eV or more lies 1.37 eV higher.", "Direct absorption that is under 1 per μm, but can still matter in a thick piece, begins at the least direct gap of 5.02 eV.", "Up to 12 eV, the mean ε₂, smoothed, has peaks of 5.1 at 6.9 eV and 7.0 at 8.8 eV.", "The onsets share the error of HSE06's gap. In our tests on crystals other than halides to which it gave 4 to 6 eV, HSE06 missed 14 measured band gaps by 0.4 eV on average, nearly always too narrow, and 28 edges of absorption by as much, either way."]}, "run_times": {"this_property": ["HSE06 single point with band energies (5 atoms, 5×5×5 k-mesh, bands at 1 k-point): 4 s on 16 vCPUs (AMD EPYC).", "r²SCAN single point with independent-particle optics, 2 runs (5 atoms, 500 k-points): 4 s (1 k-point for the optics, 21 empty bands) and 11 s (26 empty bands) on 4 vCPUs (Intel Xeon).", "Together these used 2.1 vCPU-minutes."]}}